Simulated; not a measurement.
{"formula": "B2F4", "space_group": "P2_1/c", "property": "band gap", "method": {"name": "HSE06, without phonons or spin–orbit coupling, but for the values that name the coupling", "program": "dft", "known_error": "In our tests on crystals of molecules or rare-gas atoms, HSE06's gap was 2 to 4.6 eV narrower than our G₀W₀'s and 3.8 narrower than one measured band gap, though 0.3 above one edge of absorption."}, "notes": ["HSE06's band edges were sought on its k-mesh, at points where the ground state's bands lie at or near their edges, and where its own levels pointed to a narrower gap. So a place that symmetry doesn't fix is usually taken from those bands, and is only rough.", "Coordinates of k are in the reciprocal axes of the conventional cell."], "caution": "The crystal's structure or ground state is in some doubt; see the notes after the results.", "structure": {"cell": {"a": 4.538, "b": 5.493, "c": 6.409, "beta": 116.88}, "sites": [["B", "4e", 0.147, 0.0321, 0.1399], ["F", "4e", 0.1056, -0.0302, 0.3246], ["F", "4e", 0.425, 0.1448, 0.1811]], "relaxed_in": "r²SCAN+rVV10", "starting_structure": "a measured one from the Crystallography Open Database"}, "values": {"band_gap_eV": 6.52, "gap_type": "indirect", "valence_top_at": "near k = (0.28, 0, 0.29)", "conduction_bottom_at": "Γ", "least_direct_gap_eV": 6.66, "least_direct_gap_at": "Γ", "band_gap_with_spin_orbit_eV": 6.52}, "ground_state": {"method": "r²SCAN+rVV10", "program": "dft", "energy_above_hull_meV_per_atom": 137, "band_gap_eV": 5.22, "magnetic_order": "none"}, "notes_on_the_results": {"notes": ["Spin–orbit coupling doesn't change the gap in r²SCAN on this structure, and so is taken not to change HSE06's.", "The remaining notes are on the crystal's structure and ground state.", "The crystal's relaxation moved far from the starting structure.", "Its volume ends 16% smaller and its cell's b ends 16% shorter than in the measured structure from which it began. The calculation leaves out thermal and zero-point expansion."]}, "run_times": {"this_property": ["HSE06 single point with band energies (12 atoms, 36 k-points, bands at 8 k-points): 14 s on 16 vCPUs (AMD EPYC).", "r²SCAN single point, 2 runs (12 atoms): 5 s (60 k-points) and 11 s (280 k-points) on 4 vCPUs (AMD EPYC).", "r²SCAN single point with band energies (12 atoms, 60 k-points, bands at 145 k-points): 6 s on 16 vCPUs (AMD EPYC).", "r²SCAN single point with band energies (12 atoms, 60 k-points, bands at 30 k-points): 8 s on 4 vCPUs (AMD EPYC).", "r²SCAN+SOC single point with band energies (12 atoms, 60 k-points, with a search for the band edges over many further k-points): 6 s on 16 vCPUs (AMD EPYC).", "Together these used 8.5 vCPU-minutes.", "Of these, the runs added for a study of the band edges with spin–orbit coupling (methods run: r²SCAN, r²SCAN+SOC) used 4.8 vCPU-minutes.", "A calculation may also rest on runs that weren't added for it."]}}